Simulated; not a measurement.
{"formula": "PdPtAgZn", "space_group": "P4mm", "property": "surface energy and work function", "of": {"face": "(1 0 1)", "terminations": ["Ag, with Pt at 0.59 Å beneath it as cut", "Pd, with Zn at 0.74 Å beneath it as cut"]}, "method": {"name": "r²SCAN on a slab", "program": "dft", "known_error": "In our r²SCAN tests, work functions were 0.2 eV too low on average and up to 0.7 (37 faces of 16 crystals), and five elements' mean surface energies within 21% of measurement; compounds' are untested."}, "notes": ["The surface stress is rough: in our test on one face of a metal, it went from 0.8 to 1.9 N/m with the mesh and the thickness.", "The cut breaks 8.9 Pd–Ag (2.84 Å), 8.9 Pd–Zn (2.60 Å), 8.9 Pt–Ag (2.87 Å), 8.9 Pt–Zn (2.61 Å), 4.5 Ag–Ag (2.90 Å), 4.5 Pd–Pd (2.90 Å), 4.5 Pt–Pt (2.90 Å) and 4.5 Zn–Zn (2.90 Å) bonds per nm², for the two new faces together.", "The slab's two sides differ, so its energy and stress are their means, and any pair of numbers is in the order of the terminations.", "The slab is bare and stoichiometric. A learned potential (PET-OMat) chose its cut and starting positions, from which r²SCAN relaxed it, with its middle held. A reconstruction may have been missed, and no other thickness was tried.", "The values leave out spin–orbit coupling."], "values": {"mean_surface_energy_J_per_m2": 1.54, "work_function_eV": [4.64, 4.56], "mean_tensile_surface_stress_averaged_over_directions_N_per_m": 1.5, "outer_atoms_move_out_from_slab_middle_A": [{"Ag": -0.09}, {"Pd": -0.13}]}, "structure": {"cell": {"a": 2.897, "c": 7.178}, "sites": [["Pd", "1a", 0, 0, 0], ["Pt", "1a", 0, 0, 0.4472], ["Ag", "1b", 0.5, 0.5, 0.7264], ["Zn", "1b", 0.5, 0.5, 0.2227]], "relaxed_in": "r²SCAN", "starting_structure": "a calculated one from the Alexandria database", "slab": {"atoms": 24, "thickness_A": 16.1, "surface_cell": {"a": 2.9, "b": 7.74, "gamma": 90.0}}}, "ground_state": {"method": "r²SCAN", "program": "dft", "energy_above_hull_meV_per_atom": 12, "magnetic_order": "none"}, "notes_on_the_results": {"notes": ["Another cut of this face gives 1.55 J/m², as the mean of its two sides."]}, "run_times": {"this_property": ["The learned potential PET-OMat, first guess at the structure, which DFT may not use (4 atoms): 10 s on 4 vCPUs (Intel Xeon).", "The learned potential PET-OMat, screening and relaxations of candidate slabs, 4 runs (at most 112 atoms): from 23 s (1 face) to 2.6 min (14 faces) on 16 vCPUs (AMD EPYC), summing to 4.3 min.", "r²SCAN relaxation in a fixed cell, 2 runs (8 atoms, 169 k-points, cell with vacuum): 42 s (3 steps) and 44 s (4 steps) on 4 vCPUs (Intel Xeon).", "r²SCAN relaxation in a fixed cell, 4 runs (cell with vacuum): from 26 s (20 atoms, 78 k-points, 5 steps) to 86 s (48 atoms, 39 k-points, 4 steps) on 16 vCPUs, summing to 3.9 min.", "r²SCAN single point, 7 runs: from 51 s (8 atoms, 361 k-points, cell with vacuum) to 3.5 min (8 atoms, 1,900 k-points) on 4 vCPUs (Intel Xeon), summing to 12 min.", "r²SCAN single point, 4 runs (cell with vacuum): from 35 s (24 atoms, 133 k-points) to 99 s (48 atoms, 76 k-points) on 16 vCPUs, summing to 4.2 min.", "Together these used 4.2 vCPU-hours.", "These runs were for 6 cuts of its faces together."]}}